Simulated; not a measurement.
{"step": "Al(CH3)2Cl* → Al(CH3)2* + Cl*", "covered_by": "hfac*, 4 in the cell, or 2.2 a nm²", "abbreviations": {"hfac": "hexafluoroacetylacetonate, C5HO2F6"}, "face": "θ-CuAl₂(001)", "about": "Part of a network of reactions for the thermal atomic layer deposition of CuAl2 on itself. The slab was cut from the crystal at rev-vdW-DF2's lattice (a = 6.044, c = 4.870 Å), and is 7.1 Å thick, with its lowest 55% of atoms held and Al outermost. In rev-vdW-DF2 it had the lowest surface energy of 29 endings of 9 low-index faces that aren't polar, each in its smallest cell, at chemical potentials midway between those of the film's equilibria with its two neighbouring solids. In rev-vdW-DF2's tests of this slab with Cl, CO and an adatom, a finer k-mesh than the energies' moved an energy of adsorption by up to 0.07 eV (5.8%), a wider cell (where the site was the same) by 0.02 eV (1.8%), and more held layers by 0.10 eV (8.0%), where the percentages are of those energies' mean size. The film is taken to be this form of the crystal, though it may grow in another, or be amorphous.", "method": "Plane-wave PAW DFT in our DFT code. rev-vdW-DF2 made the structures and vibrations, from starts that learned potentials proposed, and r²SCAN+rVV10, optB88-vdW and RPBE are single points on those structures. optB88-vdW is close kin to rev-vdW-DF2, so their agreement shows little. RPBE has no dispersion, so it binds large fragments too weakly, to the slab and to each other. A star marks what is adsorbed. Energies are electronic, with no zero-point energy unless they say so. PET-MAD ran with D3 dispersion. The slab is Al80Cu30, with its lowest 60 atoms held, in a cell of 1.83 nm² by 27.5 Å, with a dipole correction. Its k-mesh is 2×2 shifted for structures and 3×3 for energies, which are extrapolated from a Gaussian smearing of 0.2 eV. Each energy had a search for lower electronic states. rev-vdW-DF2's also tested for a magnet, and the other methods have spin only where it found one. In a bond or a structure the slab's atoms are marked (s) and the layer's (l), and z is from the slab's highest atom under the layer alone. Atoms count as bonded within 1.22 times the sum of their covalent radii plus 0.1 Å, and hollows of different stacking aren't told apart. Wavenumbers are with the slab held still, so by the reduced mass the stretch of a bond to one of its atoms is too low, by up to about half where that atom is much the lighter. The layer is held still too, so the stretch of a heavy atom's bond to one of its light atoms can be several times too low. The layer's copies are spectators, and whatever the equation names is added to them. Every structure has that same count, which stay whole on the slab but are arranged anew, and its energy is taken against the layer alone, as its own search arranged it, which needn't be the lowest way. What is added can squeeze the spectators into the rest of a small cell, which can cost more than on a wide face at this coverage. Only a metal atom that is added, bare or in a complex, may bond to spectators, and not if one of its ligands is their like. Any other bond to one counts as another species, and so as another step. Whether such a layer would form, or last at a process's temperature, isn't tested here. Each reactant and product is at its lowest found, in a cell of its own with the whole layer. But Al(CH3)2Cl* was sought by landing the free molecule, so a lower form may lie behind a barrier. A path may pass through such a form, and the values still count from the given one.", "the_layer_alone_in_rev-vdW-DF2": {"copies_by_their_bonds": {"C to 1 Al; O to 1 Al; O to 2 Al": 2, "C to 1 Al; O to 2 Al (×2)": 2}}, "search": "The learned potential PET-MAD began 18 scans and 40 guesses with the bonds half made, tried tops in 64 further arrangements of the spectators, and refined the lowest. DFT tried 2 of its lowest paths, and a lower one may exist. Moves between sites, of the spectators too, are taken to be faster than the step.", "known_errors": ["Against 15 barriers of small molecules on Ru, Rh, Ir and NiAl, derived from measurements (three are those of functionals that match molecular beams, one of them RPBE), the mean absolute error was 0.41 eV (46% of the mean size) in rev-vdW-DF2, 0.50 (55%) in r²SCAN+rVV10, 0.35 (39%) in optB88-vdW and 0.16 (18%) in RPBE. On average rev-vdW-DF2 put the 7 from the gas 0.56 eV (77%) too low, the 5 splittings on the surface 0.29 eV (31%) too low and the 3 recombinations 0.28 eV (22%) too high. In rev-vdW-DF2, 29 differences between them of over 0.2 eV (0.87 on average) were 58% off, and 86% had the right sign. So rev-vdW-DF2 missed our pass mark (0.2 eV and 25%, with differences under 50% off and 85% right in sign). RPBE met it. Trends between faces are barely tested. No measured case had a halogen, a precursor or a large ligand, or was on Mo or a silicide.", "In all 26 whole reactions that were checked against tabulated enthalpies (of metal halides, carbonyls and RuO₄), all four methods put the way from the gaseous precursor to the film too far uphill, by a mean 1.6 to 1.9 eV a molecule (47% to 57% of the mean size). Their spread doesn't show this error, and how it's shared among the steps is unknown.", "That check is of clean faces. Among spectators only two values were checked, water's binding among O on Ru and CO's barrier to burning among O on Rh (with 0.44 of a layer, against the measured 0.5), and the mean absolute error was 0.18 eV (20% of the mean size) in rev-vdW-DF2, 0.33 (37%) in r²SCAN+rVV10, 0.18 (21%) in optB88-vdW and 0.27 (30%) in RPBE. These are too few for a pass.", "A lower arrangement may exist. A fragment that is no step's reactant has seldom had such a start.", "Of 161 random states and tops on covered faces, a search twice as long from another seed found one lower by over 0.1 eV for 29 (18%), by 1.12 eV at most, and only a higher one for 25. It found one for 1 of the 2 that had none.", "In 14 random cases with no spin in the narrower cells, VASP's r²SCAN+rVV10 gave the saddles' heights over their two ends within 0.008 eV of this program's on average (1.0% of their mean size), and 0.04 eV at worst."], "outcome": "The top is a saddle that was converged on DFT's forces, with a negative curvature along its mode. DFT relaxations from its two sides gave the structures before and after it. Those could stop at 0.05 eV/Å, so either may be a shelf and no true minimum.", "top_above_the_reactants_eV": {"covered": {"r²SCAN+rVV10": 0.51, "RPBE": 0.81}, "clean": {"rev-vdW-DF2": 0.41, "r²SCAN+rVV10": 0.51, "optB88-vdW": 0.42, "RPBE": 0.37}}, "top_above_the_free_molecule_eV": {"covered": {"r²SCAN+rVV10": -0.73, "optB88-vdW": -0.57, "RPBE": 1.48, "signs": "differ, but only by RPBE's"}, "clean": {"rev-vdW-DF2": -0.92, "r²SCAN+rVV10": -0.94, "optB88-vdW": -0.97, "RPBE": -0.2}}, "rise_of_the_top_from_the_clean_face_eV": {"r²SCAN+rVV10": 0.21, "optB88-vdW": 0.4, "RPBE": 1.68, "signs": "agree"}, "rates": {"about": "By transition-state theory, at kT/h over the highest in free energy of the top and the two sides, with no tunnelling, diffusion or count of equivalent paths. Where two fragments meet, a constant is per site, and is to be multiplied by both coverages. The adsorbate's atoms vibrate harmonically on a rigid slab, with imaginary modes and those under 50 cm⁻¹ raised to that, which understates the entropy of what is loosely bound. They leave out the layer's own vibrations and the entropy of its arrangements. The products apart have no energy here, so no rise to them is counted.", "°C": [200, 300, 400], "forward": {"rev-vdW-DF2_zero_point_change_to_the_top_eV": -0.02, "rev-vdW-DF2_prefactor_over_the_top_at_300_°C_per_s": "6.8e+12", "log10_rate_constant_per_s": {"rev-vdW-DF2": [7.2, 8.2, 8.9], "r²SCAN+rVV10": [7.7, 8.6, 9.2], "optB88-vdW": [7.3, 8.3, 9.0], "RPBE": [4.4, 5.9, 6.9], "range": [3.3, 2.7, 2.3], "range_without_RPBE": [0.5, 0.4, 0.3]}}, "from_the_gas": {"about": "Of an ideal gas that is trapped at every collision, and then either leaves or takes this step, on 15 sites a nm². It assumes a free way to where the path begins, which may be a ready hole in the layer, so the real chance may be orders of magnitude lower.", "collisions_per_site_and_s_at_10_Pa": [8400.0, 7600.0, 7000.0], "log10_chance_per_collision_if_the_way_in_is_free": {"rev-vdW-DF2": [-2.9, -3.3, -3.6], "r²SCAN+rVV10": [0.0, -0.3, -0.9], "optB88-vdW": [-0.6, -1.4, -2.0], "RPBE": [-22.4, -19.5, -17.4], "range": [22.4, 19.2, 16.5], "range_without_RPBE": [2.9, 3.0, 2.7]}}}, "in_rev-vdW-DF2": {"apart": {"Al(CH3)2Cl*": "Cl to 1 Al; Al to a spectator's O", "Al(CH3)2*": "Al to 3 Al and 1 Cu; C to 1 Al"}, "along_the_path": {"before": {"eV_against_the_top_on_the_structures_mesh": -0.34, "parting_Al1–Cl10_Å": 2.35, "bonded": "Cl to 1 Al; Al to a spectator's O"}, "top": {"eV_against_the_top_on_the_structures_mesh": 0.0, "parting_Al1–Cl10_Å": 2.93, "bonded": "Cl to 1 Al; Al to a spectator's O"}, "after": {"eV_against_the_top_on_the_structures_mesh": -0.28, "parting_Al1–Cl10_Å": 3.82, "bonded": "Cl to 1 Al; Al to a spectator's O (×2)"}}, "at_the_top": {"bonds_to_the_slab_Å": {"Cl10–Al(s)": [2.28]}, "own_bonds_Å": {"Al1–C2": 1.95, "Al1–C6": 1.95}, "bader_charge_e": 0.07, "bader_charges_e": {"Al1": 2.32, "C2": -0.71, "C6": -0.73, "Cl10": -0.8}, "work_function_eV": {"the_layer_alone": 4.97, "with_it": 4.92}, "wavenumbers_cm-1": "114i 67 80 114 125 130 135 156 195 218 233 314 592 597 612 677 696 718 1168 1199 1357 1391 1403 1409 2896 2936 2960 2989 2997 3050", "to_the_nearest_spectators_Å": ["Al1–O(l) 1.86", "Cl10–F(l) 3.04", "C2–F(l) 3.08"], "structure_Å": "Al1 0.00 0.00 2.77; C2 -0.73 1.79 2.50; H3 -1.76 1.77 2.13; H4 -0.15 2.49 1.87; H5 -0.74 2.25 3.50; C6 0.14 -0.59 4.63; H7 -0.06 -1.65 4.82; H8 -0.57 0.00 5.22; H9 1.15 -0.37 5.01; Cl10 2.73 0.86 2.14; Al(s) 2.84 1.44 -0.07; O(l) 0.54 -1.16 1.42; F(l) 2.67 3.86 1.63; F(l) -0.04 4.74 3.09"}}, "notes": ["Al(CH3)2Cl* is bound differently on the clean face (Al to 2 Al; Cl to 1 Al), so the two faces' values are of unlike states.", "Some of the clean face's values are from a cell of another width.", "The two faces' tops are bound in unlike ways, so their difference includes a change of path.", "In RPBE the reactant lies above the free molecule at this structure, so barriers and rates from that state mean little there."], "doubts": ["The barrier to getting through the layer from the gas has no estimate here, and may be what limits this step."], "notes_on_the_results": {"doubts": ["The top, with the layer, moves an atom of the slab by about 0.78 Å, so it doesn't simply lie on the face as that was cut."]}, "run_times": ["a search for a fragment's layers with the learned potential PET-MAD (208 atoms): 3,384 s on 16 vCPUs (AMD EPYC).", "anneals by molecular dynamics, and relaxations with a learned potential, and not DFT (166 atoms): 98 s on one shared H100.", "relaxations with a learned potential, and not DFT (166 atoms): 2 s on one shared H100.", "rev-vdW-DF2 relaxation of a slab in our DFT code, 5 runs (166 atoms): 114 to 687 s each on 16 vCPUs (AMD EPYC, Intel Xeon).", "rev-vdW-DF2 single point on a slab in our DFT code, with a search for lower electronic states, 2 runs (166 atoms): 284 to 302 s each on 16 vCPUs (AMD EPYC, Intel Xeon).", "a search for a fragment's poses with the learned potential PET-MAD (120 atoms): 1,114 s on 16 vCPUs (AMD EPYC).", "a search for a step's saddles with the learned potential PET-MAD, 2 runs (120 to 176 atoms): 905 to 3,837 s each on 16 vCPUs (AMD EPYC).", "a search for a fragment's poses among spectators with the learned potential PET-MAD (176 atoms): 4,050 s on 16 vCPUs (AMD EPYC).", "rev-vdW-DF2 search for a saddle and its ends in our DFT code, with the learned potential PET-MAD choosing the steps (176 atoms): 1,835 s on 16 vCPUs (AMD EPYC).", "a run of our DFT code that needed more memory, 2 runs (166 to 176 atoms): 320 to 349 s each on 16 vCPUs (AMD EPYC).", "rev-vdW-DF2 single point on a slab in our DFT code, with a search for lower electronic states, 2 runs (166 to 176 atoms): 151 to 200 s each on 32 vCPUs (AMD EPYC).", "r²SCAN+rVV10 single point on a slab in our DFT code, with a search for lower electronic states, 2 runs (166 to 176 atoms): 272 to 391 s each on 16 vCPUs (AMD EPYC, Intel Xeon).", "optB88-vdW single point on a slab in our DFT code, with a search for lower electronic states, 2 runs (166 to 176 atoms): 150 to 198 s each on 16 vCPUs (Intel Xeon).", "RPBE single point on a slab in our DFT code, with a search for lower electronic states, 2 runs (166 to 176 atoms): 118 to 142 s each on 16 vCPUs (AMD EPYC, Intel Xeon).", "rev-vdW-DF2 force constants of an adsorbate by finite differences in our DFT code, 2 runs (176 atoms): 930 to 955 s each on 16 vCPUs (AMD EPYC)."]}